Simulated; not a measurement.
{"formula": "C9H8N2O", "space_group": "P-1", "property": "Bader charges", "method": {"name": "r²SCAN+rVV10, with Bader's analysis of the density", "program": "our DFT code", "known_error": "In our tests on over 100 crystals, our DFT code's and VASP's mean charges of an element differed by 0.01 e in the median, and by about 0.3 e at most, in perchlorates, where our DFT code's match a calculation with all the electrons."}, "notes": ["Sites are numbered by element in the order of the structure's list, and are given only where an element's atoms differ by 0.05 e or more.", "A Bader charge is not an oxidation state: in a salt it's usually smaller, and in an alloy it also counts how the atoms share the space.", "Our own script averages the atoms' charges, and gives any maximum of the density on a bond between two like atoms of a non-metal or metalloid to those atoms.", "The remaining notes are on the crystal's structure and ground state.", "In a crystal of molecules, the gap in r²SCAN+rVV10 was typically 35 to 45% narrower than by G₀W₀ in our tests."], "structure": {"cell": {"a": 5.504, "b": 6.929, "c": 10.215, "alpha": 95.79, "beta": 94.74, "gamma": 110.02}, "sites": [["C", "2i", 0.0282, 0.2447, 0.3365], ["C", "2i", 0.0222, 0.6581, 0.7819], ["C", "2i", 0.184, 0.5292, 0.7707], ["C", "2i", 0.3414, 0.8612, 0.3265], ["C", "2i", 0.3744, 0.3122, 0.8241], ["C", "2i", 0.374, 0.9035, 0.1956], ["C", "2i", 0.4078, 0.357, 0.6927], ["C", "2i", 0.448, 0.7313, 0.384], ["C", "2i", 0.4834, 0.1819, 0.882], ["H", "2i", 0.0163, 0.3325, 0.4288], ["H", "2i", 0.1187, 0.9113, 0.6724], ["H", "2i", 0.2202, 0.2323, 0.3371], ["H", "2i", 0.1574, 0.4183, 0.9592], ["H", "2i", 0.2254, 0.9292, 0.3829], ["H", "2i", 0.2813, 1.0034, 0.1546], ["H", "2i", 0.4156, 0.6931, 0.4831], ["H", "2i", 0.4601, 0.1521, 0.9831], ["O", "2i", 0.0681, 0.3172, 0.1142], ["N", "2i", 0.2322, 0.4255, 0.8708], ["N", "2i", 0.2877, 0.4931, 0.6627]], "relaxed_in": "r²SCAN+rVV10", "starting_structure": "a measured one from the Crystallography Open Database"}, "values": {"mean_charges_e": {"C": 0.31, "H": 0.13, "O": -1.21, "N": -1.29}, "charges_of_unlike_sites_e": {"C1": -0.06, "C2": 1.02, "C3": 1.05, "C4": -0.04, "C5": 0.41, "C6": -0.04, "C7": 0.46, "C8": -0.04, "C9": 0.0, "H1": 0.08, "H2": 0.07, "H3": 0.06, "H4": 0.53, "H5": 0.05, "H6": 0.06, "H7": 0.11, "H8": 0.07, "N1": -1.35, "N2": -1.24}, "mean_basin_volumes_Å3": {"C": 9.5, "H": 5.8, "O": 18.3, "N": 14.6}}, "ground_state": {"method": "r²SCAN+rVV10", "program": "our DFT code", "energy_above_hull_meV_per_atom": 180, "magnetic_order": "none"}, "notes_on_the_results": {"notes": ["The remaining notes are on the crystal's structure and ground state.", "Its volume ends 8% smaller than in the measured structure from which it began. The calculation leaves out thermal and zero-point expansion."]}, "run_times": {"this_property": ["Our DFT code, r²SCAN+rVV10 single point with Bader charges (40 atoms, 120 k-points): 23 s on 16 vCPUs (AMD EPYC)."]}}